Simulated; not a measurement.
{"formula": "Tl3YSc2Se6", "space_group": "C2/m", "property": "electric field gradients and quadrupole couplings", "method": {"name": "r²SCAN+rVV10", "program": "dft", "known_error": "In our tests on 74 crystals, 83 quadrupole couplings of various elements lay typically 10% from the measured ones, and within 25% four times in five, though small ones can be far off."}, "notes": ["The gradients are for atoms at rest. Vzz is the tensor's principal value of largest size. A coupling is the size of eQVzz/h, for the isotope's tabulated quadrupole moment Q (Stone, IAEA, INDC(NDS)-0833, 2021). A site's number counts its element's sites in the structure's order.", "Spin–orbit coupling is left out, which can move the gradients at and beside Tl. In our tests it moved some heavy elements' by next to nothing, and Bi's in Bi₂Se₃ by over half.", "We haven't compared a gradient at Tl1 and Tl2 with measurement, so the known error doesn't cover it.", "The remaining notes are on the crystal's structure and ground state.", "Without spin–orbit coupling, a narrow gap in r²SCAN+rVV10 of a compound of Sb, Te, Hg or Tl can be too wide as well as too narrow."], "caution": "Some of these results are doubtful; see the notes after them.", "structure": {"cell": {"a": 6.935, "b": 12.003, "c": 8.012, "beta": 106.75}, "sites": [["Tl", "2a", 0, 0, 0], ["Tl", "4g", 0, 0.3374, 0], ["Y", "2d", 0, 0.5, 0.5], ["Sc", "4h", 0, 0.1669, 0.5], ["Se", "4i", 0.2193, 0, 0.6968], ["Se", "8j", 0.24, 0.3268, 0.7005]], "relaxed_in": "r²SCAN+rVV10", "starting_structure": "a calculated one from the Alexandria database"}, "values": {"sites": {"Tl1": {"Vzz_1e21_V_per_m2": -8.57, "asymmetry": 0.19}, "Tl2": {"Vzz_1e21_V_per_m2": -7.75, "asymmetry": 0.23}, "Y": {"Vzz_1e21_V_per_m2": 1.32, "asymmetry": 0.58}, "Sc": {"Vzz_1e21_V_per_m2": 0.164, "asymmetry": 0.28, "Vzz_axis": "towards a neighbouring Se", "isotope": "45Sc", "quadrupole_coupling_size_MHz": 0.874, "highest_NQR_line_MHz": 0.186}, "Se1": {"Vzz_1e21_V_per_m2": 2.58, "asymmetry": 0.83}, "Se2": {"Vzz_1e21_V_per_m2": 3.06, "asymmetry": 0.63}}}, "ground_state": {"method": "r²SCAN+rVV10", "program": "dft", "energy_above_hull_meV_per_atom": 6, "magnetic_order": "none"}, "notes_on_the_results": {"notes": ["Where the asymmetry is near 1, Vzz's sign and axis say little."]}, "run_times": {"this_property": ["r²SCAN+rVV10 single point with electric field gradients (12 atoms, 108 k-points): 9 s on 16 vCPUs (Intel Xeon)."]}}